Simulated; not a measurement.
{"formula": "LaN", "space_group": "Fm-3m", "property": "relaxed structure and ground state", "method": {"name": "optB88-vdW", "program": "VASP 6.6.1", "in_general": "The crystal is relaxed with density functional theory in VASP, a plane-wave PAW code, using optB88-vdW, a nonlocal van der Waals functional, with spin. DFT starts from a learned potential's guess (PET-MAD or PET-OMat) where that lies near the starting structure, and from the starting structure too where the guess goes far. A few collinear magnetic orders are tried wherever a moment survives, and the relaxation keeps the starting symmetry unless such an order lowers it. All this is at 0 K, for perfectly ordered crystals, without zero-point energy, spin–orbit coupling or a Hubbard U. VASP gives the energies, forces and stresses, and our own optimiser moves the atoms and the cell, with the stress corrected for the finite cutoff."}, "structure": {"cell": {"a": 5.3}, "sites": [["La", "4a", 0, 0, 0], ["N", "4b", 0.5, 0.5, 0.5]], "relaxed_in": "optB88-vdW", "starting_structure": "a measured one from the Crystallography Open Database", "before_relaxation": {"space_group": "Fm-3m", "cell": {"a": 5.29}, "sites": [["La", "4a", 0, 0, 0], ["N", "4b", 0.5, 0.5, 0.5]]}}, "values": {"volume_Å3_per_atom": 18.61, "density_g_per_cm3": 6.82, "formation_energy_eV_per_atom": -1.53, "band_gap_eV": 0.0, "magnetic_order": "none"}, "measured": ["Measured at an unlisted temperature: a = 5.290 Å (Monatshefte für Chemie 111, 1185, 1980; COD 1537959). The relaxed volume is 0.6% larger."], "notes_on_the_results": {"notes": ["Relaxed LaN: space group Fm-3m, 2 atoms in the primitive cell, 18.61 Å³ per atom, 6.82 g/cm³", "Neighbours: La has 6 N at 2.65 Å and 12 La at 3.75 Å [LaN₆ octahedron]. N has 6 La at 2.65 Å.", "Formation energy: −1.530 eV per atom, from double hcp La (space group P6_3/mmc) and N₂ molecules.", "Magnetism: no moments. No lower state came from starting with parallel spins.", "Band gap (optB88-vdW): none, or under 0.05 eV, as the valence and conduction bands touch or nearly do. The density of states at the Fermi level, averaged over about 0.1 eV, is 0.04 per eV per atom."]}, "run_times": {"this_calculation": ["VASP, optB88-vdW single point, 3 runs (2 atoms, light settings): from 16 s (1,024 k-points) to 31 s (5×5×5 k-mesh, spin-polarised) on 16 vCPUs, summing to 67 s.", "The learned potential PET-OMat, finite-difference Hessian to precondition DFT's relaxation, 3 runs (2 atoms): 8 to 10 s each on 4 vCPUs (Intel Xeon), summing to 27 s.", "VASP, optB88-vdW relaxation, 3 runs (2 atoms, 3 steps): from 19 s (6×6×6 k-mesh) to 61 s (11×11×11 k-mesh) on 16 vCPUs, summing to 2.2 min.", "VASP, optB88-vdW single point with band energies (2 atoms, 11×11×11 k-mesh, bands at 456 k-points): 41 s on 16 vCPUs (AMD EPYC).", "Together these used 66 vCPU-minutes."]}}